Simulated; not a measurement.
{"formula": "Rb3KHg2F9", "space_group": "P-3m1", "property": "relaxed structure and formation energy", "method": {"name": "r²SCAN", "program": "dft", "known_error": "On oxides and halides in our tests, it missed measured formation enthalpies by 0.07 eV per atom and volumes by 1% on average. Its competing phases and elements may have used any of our builds. Put on one zero, their energies agreed within 0.13 meV per atom in nine of ten, but about one magnetic run in fifty ended in another state."}, "notes": ["A learned potential took the relaxation's first steps, and DFT finished it. No distortion of lower symmetry was looked for, except any that an order of spins or orbitals brings, so the crystal may be unstable against one.", "The values with spin–orbit coupling rest on a further run, with no atom moved and the spins started along c. All the others leave it out.", "The hull is built from a list of measured and predicted phases of these elements, in the same method. Most of those were relaxed by a learned potential and then loosely by DFT, which in a few left the potential's cell as it was.", "The states at the Fermi level are averaged over about 0.1 eV.", "A label such as Rb1 counts that element's sites, in the structure's order.", "The formation energy is relative to bcc Rb, bcc K, solid Hg and F₂ molecules.", "Our list of phases has no other structure of this formula, so none was compared.", "Without a U, r²SCAN can turn an insulating oxide or halide with moments into a metal.", "r²SCAN can give a metal moments that are too large, or that the real one lacks, and can choose the wrong order."], "caution": "Some of these results are doubtful; see the notes after them.", "structure": {"cell": {"a": 6.462, "c": 7.982}, "sites": [["Rb", "1a", 0, 0, 0], ["Rb", "2d", "1/3", "2/3", 0.3425], ["K", "1b", 0, 0, 0.5], ["Hg", "2d", "1/3", "2/3", 0.8433], ["F", "3e", 0.5, 0, 0], ["F", "6i", 0.1729, 0.8271, 0.6897]], "relaxed_in": "r²SCAN", "before_relaxation": {"source": "a calculated one from the Alexandria database", "space_group": "P-3m1", "cell": {"a": 6.598, "c": 8.11}, "sites": [["Rb", "1a", 0, 0, 0], ["Rb", "2d", "1/3", "2/3", 0.3461], ["K", "1b", 0, 0, 0.5], ["Hg", "2d", "1/3", "2/3", 0.8426], ["F", "3e", 0.5, 0, 0], ["F", "6i", 0.1739, 0.8261, 0.6871]]}}, "values": {"formation_energy_eV_per_atom": -2.266, "energy_above_hull_meV_per_atom": 14, "cohesive_energy_eV_per_atom": 3.06, "band_gap_eV": 0.0, "states_at_fermi_level_per_eV_per_atom": 0.19, "unenhanced_sommerfeld_coefficient_mJ_per_K2_per_mol_of_atoms": 0.45, "density_g_per_cm3": 4.99, "volume_Å3_per_atom": 19.24, "magnetic_order": "ferromagnetic", "kind_of_order_is_decided_in_this_method": false, "net_moment_μB_per_formula_unit": 1.0, "formation_energy_with_spin_orbit_eV_per_atom": -2.266, "band_gap_with_spin_orbit_eV": 0.0, "states_at_fermi_level_with_spin_orbit_per_eV_per_atom": 0.19, "dimensions_of_bonding": 3, "is_polar": false, "nearest_neighbours_Å": {"Hg–F": 2.17, "K–F": 2.46, "Rb–F": 3.14}, "neighbours": {"Rb1": "12 F (6 at 3.14 and 6 at 3.23 Å) [RbF₁₂ cuboctahedron]", "Rb2": "12 F (6 at 3.24, 3 at 3.30 and 3 at 3.31 Å) [RbF₁₂ cuboctahedron]", "K": "6 F at 2.46 Å [KF₆ octahedron, angles 86 to 94°]", "Hg": "6 F (3 at 2.17 and 3 at 2.25 Å) [HgF₆ octahedron]", "F1": "2 Hg at 2.25 Å (180° apart) and 4 Rb (2 at 3.23 and 2 at 3.31 Å)", "F2": "1 Hg at 2.17 Å, 1 K at 2.46 Å and 4 Rb (1 at 3.14, 2 at 3.24 and 1 at 3.30 Å)"}, "shortest_distances_of_other_pairs_Å": {"Rb–Hg": 3.94, "Rb–K": 3.94}, "lowest_mixture_of_other_formulas": [{"formula": "Rb4KHg3F12", "space_group": "Im-3m", "share_of_atoms": 0.667, "formation_energy_eV_per_atom": -2.253, "structure_is_from": "Alexandria"}, {"formula": "Rb2KHgF6", "space_group": "P2_1/c", "share_of_atoms": 0.333, "formation_energy_eV_per_atom": -2.335, "structure_is_from": "Alexandria"}], "energy_above_that_mixture_meV_per_atom": 14}, "notes_on_the_results": {"notes": ["Through its 6 F, Hg shares corners with 3 Hg (Hg–F–Hg 180°). That count leaves out Rb and K.", "The magnetic order is undecided, since the lowest states are too close to rank with confidence.", "The Hg ions lie on a symmetry axis and, by a rough count from the net moment, may have their d level partly filled, and no run started from a Jahn–Teller distortion that alternates from ion to ion. So r²SCAN could have missed a gap that needs such a distortion, or an order of the orbitals or charges.", "Its Fermi level lies about 0.2 eV below a gap of about 2.7 eV, with 1 hole between them for every 15 atoms."]}, "run_times": {"relaxation_and_ground_state": ["The learned potential PET-MAD, first guess at the structure, which DFT may not use (15 atoms): 10 s on 4 vCPUs (AMD EPYC).", "r²SCAN single point, 5 runs (15 atoms): from 14 s (36 k-points, spin-polarised) to 54 s (5×5×5 k-mesh, spin-polarised, light settings) on 4 vCPUs (Intel Xeon), summing to 2.4 min.", "r²SCAN single point, 10 runs (spin-polarised): from 13 s (30 atoms, 75 k-points, light settings) to 34 s (15 atoms, 486 k-points) on 16 vCPUs (Intel Xeon), summing to 3.8 min.", "r²SCAN relaxation (15 atoms, 144 k-points, spin-polarised, 8 steps): 27 s on 16 vCPUs (Intel Xeon).", "r²SCAN single point with band energies, 2 runs (15 atoms, 486 k-points, spin-polarised): 32 s (bands at 11 k-points) and 49 s (bands at 125 k-points) on 16 vCPUs (Intel Xeon).", "r²SCAN single point with density of states (15 atoms, 100 k-points, 800-point k-mesh for the density of states, spin-polarised): 19 s on 16 vCPUs (Intel Xeon).", "r²SCAN+SOC single point with density of states (15 atoms, 100 k-points, 800-point k-mesh for the density of states): 46 s on 16 vCPUs (Intel Xeon).", "Together these used 1.9 vCPU-hours."]}}